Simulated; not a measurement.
{"formula": "CrC6O6", "space_group": "Pnma", "property": "relaxed structure and ground state", "method": {"name": "rVV10", "program": "VASP 6.6.1", "in_general": "The crystal is relaxed with density functional theory in VASP, a plane-wave PAW code, using rVV10, a nonlocal van der Waals functional, with spin. DFT starts from a learned potential's guess (PET-MAD or PET-OMat) where that lies near the starting structure, and from the starting structure too where the guess goes far. A few collinear magnetic orders are tried wherever a moment survives, and the relaxation keeps the starting symmetry unless such an order lowers it. All this is at 0 K, for perfectly ordered crystals, without zero-point energy, spin–orbit coupling or a Hubbard U. VASP gives the energies, forces and stresses, and our own optimiser moves the atoms and the cell, with the stress corrected for the finite cutoff."}, "structure": {"cell": {"a": 11.404, "b": 10.86, "c": 6.156}, "sites": [["Cr", "4c", 0.1272, 0.25, 0.0607], ["C", "4c", 0.0364, 0.25, 0.7985], ["C", "4c", 0.2196, 0.25, 0.3203], ["C", "8d", 0.0268, 0.1257, 0.1805], ["C", "8d", 0.2259, 0.124, 0.9404], ["O", "4c", 0.2756, 0.25, 0.4767], ["O", "4c", 0.4828, 0.25, 0.8605], ["O", "8d", 0.0344, 0.5513, 0.7487], ["O", "8d", 0.2158, 0.5476, 0.368]], "relaxed_in": "rVV10", "starting_structure": "a calculated one from the Materials Project", "before_relaxation": {"space_group": "Pnma", "cell": {"a": 11.506, "b": 10.864, "c": 6.204}, "sites": [["Cr", "4c", 0.1278, 0.25, 0.0609], ["C", "4c", 0.0393, 0.25, 0.804], ["C", "4c", 0.2177, 0.25, 0.3158], ["C", "8d", 0.0295, 0.1273, 0.1773], ["C", "8d", 0.224, 0.1256, 0.9426], ["O", "4c", 0.2726, 0.25, 0.4712], ["O", "4c", 0.4864, 0.25, 0.8535], ["O", "8d", 0.0311, 0.5528, 0.7538], ["O", "8d", 0.2192, 0.5491, 0.3697]]}}, "values": {"volume_Å3_per_atom": 14.66, "density_g_per_cm3": 1.92, "formation_energy_eV_per_atom": -0.805, "band_gap_eV": 3.29, "least_direct_gap_eV": 3.29, "magnetic_order": "none"}, "notes_on_the_results": {"notes": ["Relaxed CrC₆O₆: space group Pnma, 52 atoms in the primitive cell, 14.66 Å³ per atom, 1.92 g/cm³", "Neighbours: Cr has 6 C (1 at 1.91 and 5 at 1.92 Å) [CrC₆ octahedron]. C1, C2, C3 and C4 have 1 O at 1.15 to 1.16 Å and 1 Cr at 1.91 to 1.92 Å (O–C–Cr 179 to 180°). O1, O2, O3 and O4 have 1 C at 1.15 to 1.16 Å.", "The strongest bonds, judged by their lengths, form separate CrC₆O₆ groups, and the shortest contact between those is C–O at 3.09 Å.", "DFT ends in this structure both from the starting structure and from a learned potential's guess.", "Formation energy: −0.805 eV per atom, from antiferromagnetic bcc Cr (space group Im-3m), graphite (space group P6_3/mmc) and O₂ molecules.", "Magnetism: no moments survive from a start with parallel spins.", "Band gap (rVV10): 3.29 eV, direct, at the zone-boundary point k = (0, 0.5, 0). The conduction bands are as low at Γ, to within 0.01 eV. Here k is in the reciprocal axes of the conventional cell."]}, "run_times": {"this_calculation": ["The learned potential PET-OMat, first guess at the structure, which DFT may not use (52 atoms): 15 s on 4 vCPUs (AMD EPYC).", "VASP, rVV10 single point, 2 runs (52 atoms, spin-polarised, light settings): 5.2 min (12 k-points) and 5.5 min (8 k-points) on 32 vCPUs (AMD EPYC).", "The learned potential PET-OMat, finite-difference Hessian to precondition DFT's relaxation, 4 runs (52 atoms): 14 to 18 s each on 4 vCPUs, summing to 64 s.", "VASP, rVV10 relaxation, 4 runs (52 atoms): from 11 min (12 k-points, 3 steps) to 50 min (8 k-points, 16 steps) on 32 vCPUs, summing to 97 min.", "VASP, rVV10 single point with band energies (52 atoms, 16 k-points, bands at 64 k-points): 26 min on 32 vCPUs (Intel Xeon).", "Together these used 71 vCPU-hours."]}}